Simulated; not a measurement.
{"film": "amorphous In–Ga oxide (In:Ga = 3:1)", "defect": "one added H", "method": "Plane-wave PAW DFT in VASP 6.6.1, with the potentials In_d, Ga_d_GW, Zn, O and H, at 450 eV, in a periodic amorphous cell of about 72 metal atoms, made self-consistent at the one k-point (¼, ¼, ¼). Each run begins with a rough one in PBEsol, which in a charged cell gives a BRMIX warning, as it starts from neutral atoms. Every run is a single point at a structure that r²SCAN relaxed in our DFT code, in a cell that a learned potential had quenched. A defect's structure is a minimum from a search about one site. It needn't be the lowest there, nor its charge the stable one. The cell has one defect for about 100 O, and a uniform background cancels any charge. Its O are matched to the perfect film's by the least movement, which also names any vacant site, and a distance from the defect is from the nearest of that site and its H. r²SCAN and LAK are meta-GGAs, and HSE06 is a screened hybrid. A quadrupole coupling, as NMR sees it, is C_Q = eQV_zz/h, where V_zz is the largest principal value in size of the electric field gradient at the nucleus, with the atoms at rest and no spin. η is that tensor's asymmetry, from 0 to 1, and near 1 the sign of C_Q means little. Q is 2.85783 for ²H, −25.58 for ¹⁷O, 772 for ¹¹⁵In, 107 for ⁷¹Ga and 122 for ⁶⁷Zn, in mb (Pyykkö, Mol. Phys. 116, 1328, 2018), the last good to 8%. The cores are frozen, so their polarisation is left out. The atoms described are any H, any hydroxyl's O, the nearest metal to any H on metal and, where electrons are trapped, the nearby metal or pair of metals whose spheres gain most s electrons in r²SCAN. Beside an H, those must also match the metals that hold the electrons in our DFT code. If that leaves no O or no metal, the most changed one is added, which is that within 4 Å whose 1s level the defect moves most, up or down. In, Ga and Zn count as bonded to O within 2.65, 2.35 and 2.5 Å, and to H within 2.45, 2.2 and 2.25, and H to O within 1.3.", "film's_making": "The film is modelled by 8 cubic, periodic and stoichiometric cells of 180 atoms, with no surface and no hydrogen of their own. A learned potential cooled each from a melt, at 10 K/ps from 1,900 to 700 K, at no pressure. r²SCAN relaxed the cells to zero pressure, though a cube keeps a shear stress of about 1 GPa, and aged them: it put a vacancy (neutral, and +2) or a proton at each O, or a hydride beside each metal atom, relaxed, undid that and relaxed again, and kept any form that was over 0.04 eV lower with no O–O or metal–metal bond. A wider search can still find lower ones. A sputtered or ALD film isn't made so, and its structure may differ.", "known_errors": "Against PySCF's r²SCAN with all electrons in 11 small molecules, the gradients at In, Ga and Zn were on average 10 to 12% too small with the usual potentials, and 2 to 4% with semicore ones, which free the next s and p shells. With either they were about 4% too small at O, and 3% too large at H. In four cells of amorphous InGaZnO₄, semicore potentials raised In's by 10%, Ga's by 9% and Zn's by 4%. No value here is corrected for that. In five defects' cells with the usual potentials, a cutoff of 600 eV or four k-points moved an element's in r²SCAN by under 1% on average. No larger cell was tried, and no second code has repeated a film.", "lab_check": "Against seven measured couplings of Zn, Ga and O in crystalline oxides and hydroxides, r²SCAN's median miss was 20%, which misses our bar of 15%, LAK's 20% and HSE06's 18%. r²SCAN's were 20 to 26% too small at three Ga, 43% at the one Zn, and up to 17% too large at three O. With semicore potentials, which we tried afterwards, its median miss was 18%. We found none at In or H, or in a film.", "series": "Quadrupole couplings: added H atoms in amorphous In–Ga oxide (In:Ga = 3:1)", "cell": {"name": "cell 6, site 151", "atoms_with_no_defect": "In54 Ga18 O108", "side_Å": 13.28, "film's_density_g/cm³": 6.51}, "charge": "−1", "hydrogen_is": "a hydroxyl", "atoms_within_4_Å_of_the_defect_or_described_below,_by_their_numbers_in_this_cell,_xyz_in_Å": "H 180: 0.00 0.00 0.00; O 84: 1.01 -0.02 0.09; O 156: -1.50 0.29 0.17; Ga 58: 1.46 1.16 -1.39; In 46: 1.01 -2.12 0.61; O 151: -0.12 2.15 -1.30; Ga 62: -1.70 -0.25 1.92; O 166: -0.20 -1.38 2.22; In 33: -0.78 2.40 0.70; O 152: 0.39 -2.29 -1.36; O 107: 1.46 -0.02 -2.88; O 159: -1.35 1.45 2.58; In 16: -3.19 0.42 -1.12; O 120: -2.22 -0.55 -2.70; In 43: -1.62 -2.51 -2.02; In 9: 2.97 2.21 0.46; O 100: 1.43 2.99 1.79; O 144: 3.40 0.44 1.71; In 0: 2.13 -2.07 -2.50; O 77: -2.98 -2.57 -0.38", "about_this_form": ["A wider search in r²SCAN has since found a lower form at this site and charge.", "In r²SCAN this form's highest filled level lies over the conduction edge or within 0.3 eV of it, so in a larger cell the band may take its electrons.", "Its H is bonded as at charge +1, and metals nearby trap the two further electrons. Except in Ga-rich films with no In, such forms nearly always lie over their site's form at +1 in HSE06, even with the Fermi level at the conduction edge."], "nuclei": [{"nucleus": "²H of atom 180", "is": "a hydroxyl's H", "neighbours_(and_how_many_O_each_metal_has)": "nearest O at 1.015 and 1.54 Å; its O has Ga at 1.95 Å (3 O), In at 2.16 Å (5 O)", "C_Q_MHz": {"r²SCAN": 0.156, "LAK": 0.151, "HSE06": 0.157}, "η": {"r²SCAN": 0.15, "LAK": 0.16, "HSE06": 0.15}}, {"nucleus": "¹⁷O of atom 84", "is": "a hydroxyl's O", "neighbours_(and_how_many_O_each_metal_has)": "Ga at 1.95 Å (3 O), In at 2.16 Å (5 O); H at 1.015 Å", "from_the_defect_Å": 1.02, "in_the_perfect_film": "Ga at 1.90 Å (6 O), In at 2.15 Å (5 O), In at 2.29 Å (6 O)", "moved_from_there_Å": 0.65, "in_the_perfect_film_in_r²SCAN": {"C_Q_MHz": 4.72, "η": 0.69}, "C_Q_MHz": {"r²SCAN": 4.94, "LAK": 4.79, "HSE06": 5.02}, "η": {"r²SCAN": 0.4, "LAK": 0.59, "HSE06": 0.38}}, {"nucleus": "⁷¹Ga of atom 58", "is": "a metal with a share of the trapped electrons", "neighbours": "O at 1.88, 1.90 and 1.95 Å; nearest metal In at 2.61 Å", "from_the_defect_Å": 2.33, "in_the_perfect_film": "O at 1.90, 1.91, 2.04, 2.06, 2.08 and 2.16 Å; nearest metal In at 3.07 Å", "moved_from_there_Å": 1.58, "s_electrons_gained_in_r²SCAN": 0.17, "in_the_perfect_film_in_r²SCAN": {"C_Q_MHz": 12.7, "η": 0.7}, "C_Q_MHz": {"r²SCAN": 16.4, "LAK": 17.8, "HSE06": 17.4}, "η": {"r²SCAN": 0.87, "LAK": 0.97, "HSE06": 0.91}}, {"nucleus": "¹¹⁵In of atom 9", "is": "a metal with a share of the trapped electrons", "neighbours": "O at 2.12, 2.15, 2.18, 2.22 and 2.61 Å; nearest metal Ga at 2.61 Å", "from_the_defect_Å": 3.73, "in_the_perfect_film": "O at 2.09, 2.12, 2.14, 2.15 and 2.23 Å; nearest metal Ga at 3.30 Å", "moved_from_there_Å": 0.38, "s_electrons_gained_in_r²SCAN": 0.11, "in_the_perfect_film_in_r²SCAN": {"C_Q_MHz": 171, "η": 0.68}, "C_Q_MHz": {"r²SCAN": 289, "LAK": 296, "HSE06": 310}, "η": {"r²SCAN": 0.81, "LAK": 0.89, "HSE06": 0.86}}], "other_atoms_within_4_Å": {"columns": "the atom (and its neighbours), its distance from the defect in Å, C_Q in MHz in the perfect film in r²SCAN, the same here in r²SCAN, LAK and HSE06, and η here in r²SCAN", "rows": ["O 156 (In2Ga, was In2Ga2) 1.54 -2.13 2.72 2.56 2.90 0.97", "In 46 (5 O, was 6 O) 2.43 -174 313 310 328 0.13", "O 151 (In2Ga) 2.52 4.81 5.72 5.37 6.02 0.29", "Ga 62 (4 O) 2.58 -13.9 -15.6 -15.6 -16.3 0.36", "O 166 (In2Ga) 2.62 4.29 3.80 3.48 4.03 0.43", "In 33 (6 O) 2.62 193 186 183 198 0.51", "O 152 (In3, was In3Ga) 2.69 1.80 6.02 5.60 6.28 0.21", "O 107 (In3Ga) 3.22 -2.55 -1.88 1.76 -1.91 0.95", "O 159 (In2Ga) 3.25 5.06 5.26 4.88 5.51 0.11", "In 16 (5 O) 3.41 -268 -290 -288 -305 0.77", "O 120 (In4, was In3Ga) 3.54 -3.43 -2.76 -2.57 -2.93 0.54", "In 43 (6 O) 3.61 227 188 187 196 0.95", "O 100 (In2Ga2) 3.77 2.94 3.22 3.12 3.27 0.25", "O 144 (In4) 3.83 -1.95 1.81 1.69 1.86 0.84", "In 0 (5 O) 3.89 152 -111 -108 -118 0.18", "O 77 (In2Ga) 3.95 4.62 4.65 4.29 4.93 0.68"]}, "run_times": ["r²SCAN ground state, with core levels and field gradients, in VASP, 2 runs (180 to 181 atoms): 755 to 853 s each on 16 vCPUs (AMD EPYC).", "LAK ground state, with core levels and field gradients, in VASP (181 atoms): 614 s on 16 vCPUs (AMD EPYC).", "HSE06 ground state, with core levels and field gradients, in VASP (181 atoms): 3,883 s on 16 vCPUs (AMD EPYC)."]}